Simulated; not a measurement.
{"formula": "V0.5Mn0.5B", "space_group": "Cmcm", "property": "random alloy", "of": {"alloy": "V1-xMnxB", "x": 0.5}, "method": {"name": "r²SCAN on a special quasirandom cell of 60 atoms, at 0 K and without the entropy of mixing", "program": "The DFT code, and icet 4.0 for the arrangement", "known_error": "We have no test on such alloys, and in our tests on eight alloys of two metals, the mixing energy missed the measured or fitted one by 17 meV per atom on average, and by 48 in Cu–Au."}, "notes": ["The cell's spins were started in the ferromagnetic order that was found for MnB. No other start was tried, so a lower state may exist, and a real alloy's spins may be disordered. The mixing energy is taken from each end member's own lowest state, which for VB has no moments.", "In our tests on metals, r²SCAN made strong magnets' moments 14% too large on average, and gave moments to many that have no magnetic order, which can also shift a mixing energy.", "The distances are means over each shared site's 7 nearest atoms.", "The formation energy is relative to bcc V, antiferromagnetic δ-Mn (lower in r²SCAN than its usual form) and α-rhombohedral B."], "values": {"mixing_energy_meV_per_atom": 47.5, "interaction_parameter_eV_per_shared_site": 0.38, "formation_energy_eV_per_atom": -0.64, "net_spin_moment_μB_per_atom": 0.51, "mean_sizes_of_spin_moments_in_atomic_spheres_μB": {"V": 0.11, "Mn": 2.22}, "density_g_per_cm3": 6.07, "volume_Å3_per_atom": 8.72, "volume_above_vegards_law_percent": 0.8, "mean_nearest_neighbour_distances_Å": {"V–B": 2.23, "Mn–B": 2.22}}, "structure": {"cell": {"a": 3.013, "b": 7.875, "c": 2.94}, "sites": [[{"V": 0.5, "Mn": 0.5}, "4c", 0, 0.1461, 0.25], ["B", "4c", 0, 0.436, 0.25]], "relaxed_in": "r²SCAN", "starting_structure": "one between the relaxed VB and MnB, both begun in the structure of VB, which is a measured one from the Crystallography Open Database"}, "ground_state": {"method": "r²SCAN", "program": "dft", "energy_above_hull_meV_per_atom": 53}, "notes_on_the_results": {"notes": ["Among measured and predicted phases the hull is of MnB (Pnma) and VB (Cmcm), and lies 5 meV per atom below the end members in this structure, from which the mixing energy is taken.", "The mixing energy takes the end members on the cell's own k-points, and would be 47.5 meV per atom with them on their usual meshes. In our tests on small cells of metals, the k-points left errors of up to 4 meV per atom in the mixing energy.", "Of its spins, 2 of the 2 on V ended against the net moment, and none had turned over.", "The structure is the supercell's average, in VB's symmetry, and the atoms lie up to 0.05 Å from its sites. A learned potential took the relaxation's first steps, and DFT finished it."]}, "run_times": {"this_property": ["r²SCAN single point, 31 runs: from 5 s (4 atoms, 864 k-points, light settings) to 13 s (8 atoms, 480 k-points, spin-polarised, light settings) on 4 vCPUs (AMD EPYC), summing to 4.5 min.", "r²SCAN single point, 9 runs: from 6 s (8 atoms, 486 k-points, spin-polarised, light settings) to 7.2 min (60 atoms, 180 k-points, spin-polarised) on 16 vCPUs, summing to 8.6 min.", "r²SCAN relaxation (4 atoms, 1,056 k-points, 6 steps): 9 s on 4 vCPUs (AMD EPYC).", "r²SCAN relaxation, 8 runs: from 10 s (4 atoms, 5,760 k-points, 5 steps) to 6.6 min (60 atoms, 100 k-points, spin-polarised, 5 steps) on 16 vCPUs (AMD EPYC), summing to 8.3 min.", "r²SCAN single point with band energies (4 atoms, 1,200 k-points, bands at 876 k-points): 9 s on 4 vCPUs (AMD EPYC).", "r²SCAN single point with band energies (4 atoms, 6,336 k-points, bands at 1,002 k-points, spin-polarised): 21 s on 16 vCPUs (AMD EPYC).", "The learned potential PET-OMat, first guess at the structure, which DFT may not use (4 atoms): 12 s on 4 vCPUs (AMD EPYC).", "The learned potential PET-OMat, relaxations of the shaken end members, with the choice of their supercell (60 atoms): 24 s on 4 vCPUs (AMD EPYC).", "icet and the learned potential PET-OMat, search for a special quasirandom structure, and its relaxation to start DFT from (60 atoms): 21 s on 4 vCPUs (AMD EPYC).", "Together these used 5.0 vCPU-hours.", "Its runs, timed or not, include those on its pure end members."]}}